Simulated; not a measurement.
{"formula": "LiCaAs", "space_group": "Pnma", "property": "band gap under pressure", "method": {"name": "r²SCAN, from cells of slightly less and more volume with the shape and atoms relaxed, at 0 K", "program": "dft", "known_error": "In our tests of r²SCAN on nine mostly stiff crystals without moments, the gap's dE/d ln V was on average 1.0 eV from the measured one and its dE/dP 7 meV per GPa, though a soft crystal's error per GPa can be many times that."}, "notes": ["The remaining notes are on the crystal's structure and ground state.", "The gap in r²SCAN is typically 20 to 30% too narrow, by our tests."], "caution": "Some of these results are doubtful; see the notes after them.", "values": {"gap_slope_with_pressure_meV_per_GPa": null, "gap_slope_with_log_volume_eV": null, "least_direct_gap_slope_with_log_volume_eV": 2.89, "hydrostatic_bulk_modulus_GPa": 43.8}, "structure": {"cell": {"a": 7.225, "b": 4.301, "c": 7.905}, "sites": [["Li", "4c", 0.1468, 0.25, 0.0679], ["Ca", "4c", 0.0153, 0.25, 0.6968], ["As", "4c", 0.268, 0.25, 0.3966]], "relaxed_in": "r²SCAN", "starting_structure": "a calculated one from the Materials Project"}, "ground_state": {"method": "r²SCAN", "program": "dft", "energy_above_hull_meV_per_atom": 0, "band_gap_eV": 1.55, "magnetic_order": "none"}, "notes_on_the_results": {"notes": ["With 2% less and more volume (steps of 0.02 in ln V), and the shape and atoms relaxed, the pressure changes by +0.91 and −0.84 GPa, which is a bulk modulus of 43.8 GPa. Each 1% of volume changes a by 0.29%, b by 0.14% and c by 0.57%.", "The r²SCAN gap changes by −58 meV when squeezed and by +50 meV when stretched. Those make no single slope, as the bottom of the conduction bands moves to another k-point when stretched. The squeezed side alone gives a dE/d ln V of 2.91 eV and the stretched side 2.50, and neither counts as a result.", "The least direct gap changes by −58 meV when squeezed and by +57 meV when stretched, so its dE/d ln V is 2.89 eV and its dE/dP is −65.9 meV per GPa."]}, "run_times": {"this_property": ["r²SCAN relaxation in a fixed cell, 4 runs (12 atoms, 160 k-points): from 17 s (3 steps) to 41 s (4 steps) on 4 vCPUs (AMD EPYC), summing to 2.0 min.", "r²SCAN relaxation in a fixed cell, 2 runs (12 atoms, 160 k-points): 8 s (1 step) and 12 s (2 steps) on 16 vCPUs (AMD EPYC).", "r²SCAN single point with band energies, 3 runs (12 atoms, 54 k-points): from 14 s (bands at 40 k-points) to 16 s (bands at 54 k-points) on 4 vCPUs (AMD EPYC), summing to 45 s.", "Together these used 16 vCPU-minutes."]}}